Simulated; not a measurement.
{"formula": "Sr2Pt2Ag", "space_group": "C2/c", "property": "optical response and colour of a metal", "method": {"name": "r²SCAN", "program": "dft", "known_error": "In our tests on 21 metals, its reflectance near 633 nm missed the measured one by 4 percentage points in the median, but by 19 to 28 in copper, TiN and AuAl₂, and in an earlier test by 38 in VN."}, "notes": ["The spectrum is that of independent particles, without local fields or spin–orbit coupling. The free electrons' damping isn't calculated, but taken as 0.1 eV. The transitions between bands are smeared by 0.1 eV, and their lifetimes, which would smooth peaks and dips, are left out.", "A reflectance is a flat surface's at normal incidence, and the colour is that of its mirror reflection in daylight. They and ε are means over polarisations. The film is free-standing and has that mean ε, and the sunlight is AM1.5G. The sphere is far smaller than the wavelength, and a value for a range is a mean over photon energy.", "r²SCAN puts the filled d bands of Ag too high, so any transitions from them begin too low, in a true metal by some tenths of an eV.", "The lowest plasmon is taken as the first energy at which ε₁ rises through zero with an ε₂ under 2, or under 5 if that zero is sharp."], "caution": "The crystal's structure or ground state is in some doubt; see the notes after the results.", "structure": {"cell": {"a": 10.042, "b": 5.794, "c": 8.524, "beta": 104.37}, "sites": [["Sr", "8f", 0.1499, 0.1446, 0.1511], ["Pt", "8f", 0.1346, 0.3616, 0.5048], ["Ag", "4e", 0, 0.6472, 0.25]], "relaxed_in": "r²SCAN", "starting_structure": "a calculated one, made by putting other elements into a structure from the Materials Project or the Crystallography Open Database and relaxing it with the learned potential PET-OMat"}, "values": {"unscreened_plasma_energy_of_free_electrons_eV": 3.29, "least_unscreened_plasma_energy_over_polarisations_eV": 2.64, "polarisation_of_plasmon_and_onset": "in the direction in which the crystal conducts best", "lowest_plasmon_eV": null, "interband_onset_eV": null, "reflectance_percent": {"450 nm": 43, "550 nm": 44, "633 nm": 43, "650 nm": 44}, "permittivity_at_633_nm": {"ε1": 2.3, "ε2": 12}, "interband_ε2": {"0.5 eV": 35, "0.75 eV": 30, "1 eV": 23, "1.25 eV": 15, "1.5 eV": 14, "2 eV": 12, "3 eV": 9.0, "5 eV": 6.7}, "colour_CIELAB": {"L*": 72, "a*": -1, "b*": 2, "C*": 2}, "sunlight_absorbed_by_an_opaque_piece_percent": 51, "daylight_through_a_10_nm_film_percent": 35, "width_of_hyperbolic_range_eV": 0.0, "absorption_of_a_small_sphere_in_water_um2_per_um3": {"400 to 700 nm": 20, "700 to 1350 nm": 8.2}, "mean_interband_ε2_from_800_to_2500_nm": 23}, "ground_state": {"method": "r²SCAN", "program": "dft", "energy_above_hull_meV_per_atom": 21, "magnetic_order": "none"}, "notes_on_the_results": {"notes": ["The free electrons' plasma energy is 3.29 eV (3.8 at 11° from a, 3.3 along b and 2.6 at 26° from c). The plasmon is given for light polarised in the direction in which the crystal conducts best. That polarisation's ε₁ first rises through zero at 6.94 eV, but with an ε₂ of 2.0 that is too damped to count as a plasmon. With such a loss a zero counts only if its width is under a fifth of its energy, and this one's width is 4.00 eV. That polarisation has no plasmon up to 24 eV.", "For light polarised in the direction in which the crystal conducts best, the ε₂ of the transitions between bands is already over 1 at 0.3 eV, the lowest energy that is looked at, so no onset is given.", "At 633 nm, by axis, ε is −1.6 + 14i at 22° from a, 3.3 + 12i along b and 5.1 + 12i at 36° from c. Depending on the polarisation, the reflectance runs from 39 to 50%, a contrast of 11 points.", "The absorption of a small sphere of it in water has no strong, clear peak between 0.5 and 5 eV, but rises to 86 μm² per μm³ by 5 eV. The sphere's plasmon needs ε₁ near −3.5 and a small ε₂.", "From 1.06 eV to 4.91 eV, ε₁ is negative for one polarisation and positive for another, and that is the widest of several such stretches. But to count as hyperbolic it has to be larger in size than ε₂ in both, and no such range is 0.05 eV wide. Within that stretch it comes nearest at 3.86 eV, where ε is −2.8 + 6.6i at 31° from c and 3.3 + 7.7i along b.", "The remaining notes are on the crystal's structure and ground state.", "The crystal lies 21 meV per atom above another structure of this formula, one from Alexandria in space group Immm."]}, "run_times": {"this_property": ["r²SCAN single point with independent-particle optics (10 atoms, 288 k-points, 144-point k-mesh for the optics, 184 bands, k·p interpolation between the k-points): 97 s on 16 vCPUs (AMD EPYC)."]}}